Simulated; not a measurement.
{"formula": "Rb2NiVS4", "space_group": "Fddd", "property": "orbital make-up of the electronic states", "method": {"name": "r²SCAN+rVV10, with Löwdin's projections of the states", "program": "our DFT code", "known_error": "In our tests on 61 crystals, our DFT code and VASP agreed within 0.05 eV on a centre and 1 point on a share nine times in ten, but another choice of orbitals often changes a share by 10 to 60% of itself, and typically moves a centre by 0.1 eV, or by 0.3 for an early metal's d and 0.7 for a metal's p."}, "notes": ["Our DFT code projects the states on free atoms' orbitals, made orthogonal by Löwdin's method, and our own script averages over energy, so counts and shares are approximate.", "A shell's centre is the mean energy of the middle 80% of its filled states, over all its element's atoms, and its marks are the means around their 10% and 90% points. Its count includes its share of the bonds, so a formally empty shell has one too.", "Energies are from the valence-band top, and states are counted down to −12 eV, or −17 for Rb 4p, V 3d and S 3p. A shell may have gaps between its marks, so its centre is a mean and needn't be a level. Weight in a distant band can pull a mark far out, and the centre too.", "The shares of the highest filled and the lowest empty state are means over any states that are degenerate with them. Those within 0.3 eV can differ, since a flatter band nearby can outweigh that state.", "The rest of the states lies in shells that aren't named, such as most elements' outer s, or in no orbital, as between the atoms. Most metals' empty p shells aren't projected on, so their neighbours' counts and shares take in part of that weight.", "These states are calculated without spin–orbit coupling, which would split Rb 4p.", "The remaining notes are on the crystal's structure and ground state.", "r²SCAN's large moments can open a gap in a chalcogenide or pnictide of Fe, Co or Ni that is really a metal, as FeSe is, though a real gap may also be over twice as wide.", "r²SCAN+rVV10 can choose the wrong magnetic order, or give one to a crystal that really has none."], "structure": {"origin_choice": 2, "cell": {"a": 5.36, "b": 13.279, "c": 22.977}, "sites": [["Rb", "16g", 0.125, 0.125, 0.3014], ["Ni", "8a", 0.125, 0.125, 0.125], ["V", "8b", 0.125, 0.125, 0.625], ["S", "32h", 0.1171, 0.2791, 0.8231]], "relaxed_in": "r²SCAN+rVV10", "starting_structure": "a calculated one from the Alexandria database"}, "values": {"filled_shells": {"Rb 4p": {"electrons_per_atom": 6.0, "centre_eV": -11.15, "lower_mark_eV": -11.3, "upper_mark_eV": -11.0}, "Ni 3d": {"electrons_per_atom": 8.6, "centre_eV": -2.14, "lower_mark_eV": -4.2, "upper_mark_eV": -0.4}, "V 3d": {"electrons_per_atom": 3.8, "centre_eV": -3.03, "lower_mark_eV": null, "upper_mark_eV": -1.0}, "S 3p": {"electrons_per_atom": 4.8, "centre_eV": -3.21, "lower_mark_eV": -4.6, "upper_mark_eV": -1.1}}, "shares_within_0.3_eV_of_the_valence_band_top_percent": {"Ni 3d": 53, "S 3p": 38, "V 3d": 6, "the rest": 3}, "shares_within_0.3_eV_of_the_conduction_band_bottom_percent": {"Ni 3d": 52, "S 3p": 31, "V 3d": 13, "the rest": 4}, "shares_of_the_highest_filled_state_percent": {"S 3p": 50, "Ni 3d": 43, "V 3d": 4, "the rest": 3}, "shares_of_the_lowest_empty_state_percent": {"Ni 3d": 64, "S 3p": 17, "V 3d": 16, "the rest": 4}}, "ground_state": {"method": "r²SCAN+rVV10", "program": "our DFT code", "energy_above_hull_meV_per_atom": 0, "magnetic_order": "antiferromagnetic"}, "notes_on_the_results": {"notes": ["Part of V 3d lies far down, among the s bands, which pull its lower mark down to −6.5 eV, so that isn't given as a value.", "The highest energy at which Rb 4p holds most of the states is −10.98 eV, and the next band begins 5.50 eV above that."]}, "run_times": {"this_property": ["Our DFT code, r²SCAN+rVV10 single point with density of states (16 atoms, 6×6×6 k-mesh, 12×12×12 k-mesh for the density of states, spin-polarised): 3.9 min on 16 vCPUs (AMD EPYC)."]}}